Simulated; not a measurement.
{"formula": "MgCr2O4", "space_group": "Fd-3m", "property": "Bader charges", "method": {"name": "r²SCAN+U (U = 1 eV on Cr), with Bader's analysis of the density", "program": "our DFT code", "known_error": "In our tests on over 100 crystals, our DFT code's and VASP's mean charges of an element differed by 0.01 e in the median, and by about 0.3 e at most, in perchlorates, where our DFT code's match a calculation with all the electrons."}, "notes": ["A Bader charge is not an oxidation state: in a salt it's usually smaller, and in an alloy it also counts how the atoms share the space.", "Our own script averages the atoms' charges, and gives any maximum of the density on a bond between two like atoms of a non-metal or metalloid to those atoms.", "The remaining notes are on the crystal's structure and ground state.", "In our tests on oxides, the gap in r²SCAN with a U missed measured ones by 0.5 eV on average, and was about as often too wide as too narrow.", "r²SCAN+U can choose the wrong magnetic order, or give one to a crystal that really has none."], "caution": "The crystal's structure or ground state is in some doubt; see the notes after the results.", "values": {"mean_charges_e": {"Mg": 1.75, "Cr": 1.85, "O": -1.36}, "mean_basin_volumes_Å3": {"Mg": 5.2, "Cr": 7.6, "O": 13.0}}, "structure": {"origin_choice": 2, "cell": {"a": 8.346}, "sites": [["Mg", "8a", 0.125, 0.125, 0.125], ["Cr", "16d", 0.5, 0.5, 0.5], ["O", "32e", 0.261, 0.261, 0.261]], "relaxed_in": "r²SCAN+U (U = 1 eV on Cr)", "starting_structure": "a measured one from the Crystallography Open Database"}, "ground_state": {"method": "r²SCAN+U", "program": "our DFT code", "energy_above_hull_meV_per_atom": 0, "magnetic_order": "antiferromagnetic"}, "notes_on_the_results": {"notes": ["The remaining notes are on the crystal's structure and ground state.", "In its magnetic order, a distortion strains the crystal by up to 0.3% and shifts atoms by up to 0.01 Å, which is averaged out in the structure that is given."]}, "run_times": {"this_property": ["Our DFT code, r²SCAN+U single point with Bader charges (28 atoms, 150 k-points, spin-polarised): 38 s on 16 vCPUs (AMD EPYC)."]}}